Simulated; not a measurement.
{"reaction": "[Sb(OH)₆]⁻ + 2 H⁺ + 2 e⁻ ⇌ [Sb(OH)₄]⁻ + 2 H₂O", "what": "Reduction of Sb(V) with only water's ligands, at a net charge of −1, to Sb(III), with a proton for each electron", "about": "An equilibrium in water at 25 °C and infinite dilution, of the sort that decides what wet etches, cleans and polishes dissolve and keep in solution. A complex here has one central atom, and is given in its lowest form found, with whatever number of bound waters that has. Ions and ligands are crossed to fill series, so many of these species would really precipitate, polymerise or react further, or form too slowly to be seen, and none of that is considered.", "series": ["Reduction of M(V) with only water's ligands, at a net charge of −1, to M(III), with a proton for each electron", "Reduction of Sb(V) with only water's ligands, at a net charge of q, to Sb(III), with a proton for each electron"], "method": {"solvent": "There are two models of the water, both inside a continuum. The fuller one gives each solute 12 explicit outer waters, beyond any that are bound to its centre. The other has no outer waters. The continuum has no hydrogen bonds, and hydrates small or highly charged ions too weakly, so without outer waters a reaction that neutralises charge is often too favourable by many powers of ten.", "structures": "The learned potential OrbMol-v2, with a cheap continuum and corrections from DFT, searched the number of bound waters, the donors, the protons' places, the shape and the conformation. The lowest forms were then relaxed in B3LYP-D4 by PySCF, in C-PCM water with SMD's radii, with def2-SVP on H to F, def2-TZVP on heavier atoms (less the main groups' f functions), and diffuse functions on N, chalcogens and halogens. They were ranked by their free energy in ωB97M-V, the main method, less 8 kJ/mol for each bound water, which is our estimate of its gain from outer waters. The lowest was given outer waters, as were any close second and any likely form with one or two more bound waters, which may last only among outer ones. The lowest of those was then taken, by that method and the potential's vibrations, or by DFT's own where those were in doubt. It's used in every method. The model with no outer waters uses the form from which that cluster was begun, which needn't be its own lowest. Except under its clusters, a species is described below as it is with no outer waters.", "outer_waters": "The learned potential searched about 250 arrangements of the outer waters on that form, and B3LYP-D4 relaxed the whole of the likeliest cluster in which the solute keeps its protons and ligands. Its vibrations are from one-sided differences of DFT's forces, less the potential's estimate of their anharmonic error. A solute X has the chemical potential of X(H₂O)₁₂, less that of (H₂O)₁₂ at a twelfth of the liquid's concentration. One minimum so stands for the liquid's many arrangements. Bound waters may come off as it relaxes, which leaves more than 12 outer ones, and those further ones are subtracted at water's own chemical potential. The solute's conformation isn't searched again among the waters, so it may keep an inner hydrogen bond that they would really open. A free ligand, or an ion with only water's ligands, usually has the mean of two or three independent searches. Any CCSD(T) value with outer waters is ωB97M-V's, plus what CCSD(T) changes in the reaction without them, in which each proton is for this counted as H₃O⁺ less H₂O. There is none if a species has another form among the waters.", "free_energies": "All methods share the terms for nuclear motion: a rigid rotor with B3LYP-D4's unscaled harmonic vibrations, from differences of its forces, with Grimme's free-rotor entropy for modes under about 100 cm⁻¹. Small imaginary wavenumbers, which waters' nearly free turns often give, count as real. The terms include the spin's multiplicity and the symmetry number, which for a complex and its clusters is that of its donors on the nearest ideal polyhedron, halved if it's chiral and its ligand isn't. A linear complex has the whole molecule's, if that is larger. Other forms, conformers and orbital degeneracy aren't counted. Solutes are at 1 mol/L, and water is the pure liquid.", "energies": "Final energies are single points by PySCF, in the def2-TZVPD basis with density fitting, in SMD's continuum of water at 25 °C, with SMD18's radii for Br and I and at least 2 Å for each metal. Elements past Kr have def2's scalar-relativistic core potentials, and there is no other relativity, no spin–orbit coupling and no counterpoise correction. The second continuum is C-PCM, with 1.2 times the van der Waals radii (1.32 Å for H, and at least 2.4 Å for metals) and no surface tensions. The values in a vacuum are on the same structures. There most ions with two or more negative charges don't bind their last electrons, which only the basis holds in. CCSD(T) is a composite estimate of its basis limit in a vacuum, with ωB97M-V's solvation energy added: Hartree–Fock in quadruple zeta, MP2's correlation extrapolated from triple and quadruple zeta (both by PySCF), and Psi4's DLPNO-CCSD(T) less its local MP2 in triple zeta, with its normal cut-offs, but for a tight one on pairs and looser ones on triples. The bases are jun-cc-pV(n+d)Z for H, B to F and Al to Cl, cc-pwCVnZ for the d block, and aug-cc-pwCVnZ less its highest diffuse shell for the heavier p block, with core potentials from Cu on. The d block's outer cores and the heavier p block's d shells are correlated, and other cores are frozen. On 14 small reactions of ours, the local approximation was 0.014 eV (0.6% of their mean size) from canonical CCSD(T) on average, and at most 0.04 eV (3%), and bound every complex a little too weakly.", "water": "With outer waters, a water molecule's chemical potential is the step from (H₂O)₁₂ to (H₂O)₁₃, by the means of about 16 searches of each. Without them, it's that of one molecule in the continuum, at 55.34 mol/L.", "electrons": "The electron is at the standard hydrogen electrode, with H₂ gas at 1 bar calculated in the same method.", "properties": "Charges, spins and Wiberg's bond orders are of ωB97M-V's orbitals in SMD, in intrinsic atomic orbitals that are built on the free atoms' Hartree–Fock orbitals. The frontier levels are that calculation's too, where the lowest empty one is often a diffuse state, and the dipole is about the centre of mass.", "tests": "Of 464 species that were searched again with twice the starts, 13 came out over 14 kJ/mol lower with outer waters, which is 2.5 powers of ten in a constant, and 13 as much higher. The largest fall was 25 kJ/mol. Of 925 searches of outer waters on ions that had several, 1 ended over 25 kJ/mol above their middle one, or the lower of two. Such a stray is left out, but wouldn't be noticed in a complex with a ligand, which nearly always has only one. In 189 reactions with no outer waters, ωB97M-V/def2-QZVPPD was 2.9 kJ/mol from the main method on average (4.2% of their free energies' mean size). In 189 reactions with no outer waters, ωB97M-V by Psi4 was 0.9 kJ/mol from the main method on average (1.3% of their free energies' mean size).", "runs": "The runs below include those on rival forms, whose warnings needn't apply to the forms that are used."}, "results": [{"model": "with 12 outer waters", "equation": "[Sb(OH)₆]⁻ + 2 H⁺ + 2 e⁻ ⇌ [Sb(OH)₄]⁻ + 2 H₂O", "known_error": "Against 76 potentials that were measured, or follow from measured constants, ωB97M-V's values with 12 outer waters were 0.20 V off on average (34% of their mean size), with a mean error of +0.12. The other methods' average misses were: PBE0-D3(BJ) 0.19, r²SCAN-D4 0.31, CCSD(T) 0.08 (on 12). Between like-charged cases that differ only in the ion or the ligand, the 104 changes were off by 35% of their measured mean size, and 96% of the 83 of 0.2 V or more had the right sign. Within one oxidation state, the 46 changes were off by 14% of their measured mean size, and 100% of the 35 of 0.2 V or more had the right sign. The check of ωB97M-V, whose marks were 0.3 V, 50% and 85%, was passed. For the 6 with this case's charges, the mean error was +0.17, with a standard deviation of 0.39. For the 2 with this ion, the mean error was +0.01. For the 47 with only water's ligands, the mean error was +0.14, with a standard deviation of 0.27.", "scatter": "Independent searches of one solute's outer waters scatter by about 6 kJ/mol, which here is a standard deviation of about 0.02 in the value.", "standard potential against the hydrogen electrode, in V": {"ωB97M-V": 0.29, "PBE0-D3(BJ)": 0.39, "r²SCAN-D4": 0.23, "CCSD(T)": 0.25}, "agreement": "The 4 methods agree in sign, and span 0.16, or 55% of ωB97M-V's value. They share the structures and the model of the water, whose errors aren't in that spread."}, {"model": "with no outer waters", "equation": "[Sb(OH)₆]⁻ + 2 H⁺ + 2 e⁻ ⇌ [Sb(OH)₄]⁻ + 2 H₂O", "known_error": "Against 76 potentials that were measured, or follow from measured constants, ωB97M-V's values with no outer waters were 0.47 V off on average (83% of their mean size), with a mean error of +0.43. The other methods' average misses were: PBE0-D3(BJ) 0.36, r²SCAN-D4 0.27, LC-ωPBE-D3(BJ) 0.44, CCSD(T) 0.29 (on 12). Between like-charged cases that differ only in the ion or the ligand, the 104 changes were off by 29% of their measured mean size, and 99% of the 83 of 0.2 V or more had the right sign. Within one oxidation state, the 46 changes were off by 18% of their measured mean size, and 100% of the 35 of 0.2 V or more had the right sign. The check of ωB97M-V, whose marks were 0.3 V, 50% and 85%, was missed. For the 6 with this case's charges, the mean error was +0.29, with a standard deviation of 0.45. For the 2 with this ion, the mean error was +0.18. For the 47 with only water's ligands, the mean error was +0.43, with a standard deviation of 0.37.", "standard potential against the hydrogen electrode, in V": {"ωB97M-V": 0.36, "PBE0-D3(BJ)": 0.39, "r²SCAN-D4": 0.25, "LC-ωPBE-D3(BJ)": 0.27, "CCSD(T)": 0.32}, "agreement": "The 5 methods agree in sign, and span 0.14, or 39% of ωB97M-V's value. They share the structures and the model of the water, whose errors aren't in that spread.", "in_another_continuum": {"ωB97M-V in C-PCM": 0.31}}], "change_per_unit_of_pH_V": -0.059, "free_energy's_parts_kJ_per_mol, with H₂ as the reductant": {"ωB97M-V energy in a vacuum": -7.7, "ωB97M-V SMD solvation": -44.7, "B3LYP-D4 nuclear motion, with spin and symmetry": -16.5, "total with no outer waters": -69.0, "ωB97M-V change to the model with outer waters": 12.7, "total with 12 outer waters": -56.2}, "species": [{"species": "[Sb(OH)₆]⁻", "spin": "singlet", "coordination_number": 6, "shape": "octahedral", "bonds_to_the_centre": [{"donor": "OH", "B3LYP-D4_lengths_Å": [2.013, 2.02, 2.02, 2.02, 2.021, 2.027], "ωB97M-V_bond_orders": [0.57, 0.56, 0.56, 0.56, 0.56, 0.56]}], "ωB97M-V_charges_e": {"Sb": 2.39, "OH, on average": -0.56}, "most_positive_proton": {"on": "O", "ωB97M-V_charge_e": 0.393, "B3LYP-D4_bond_length_Å": 0.97}, "ωB97M-V_levels_eV": {"highest filled": -10.612, "lowest empty": 0.404}, "ωB97M-V_dipole_D": 3.66, "ωB97M-V_SMD_solvation_energy_kJ_per_mol": -309.4, "CCSD_T1_diagnostic": 0.0146, "B3LYP-D4_zero_point_energy_kJ_per_mol": 206.2, "B3LYP-D4_symmetric_stretch_of_the_bonds_to_the_centre_cm⁻¹": 555, "symmetry_number": 24, "searched": {"relaxations by the learned potential": 264, "constitutions ranked by DFT": 6, "forms that DFT began to relax": 5}, "B3LYP-D4_harmonic_wavenumbers_cm⁻¹": "148 152 163 164 175 211 216 222 226 234 242 259 263 265 274 486 488 540 541 544 555 878 880 892 913 928 930 3775 3778 3781 3782 3783 3784", "B3LYP-D4_atoms_Å": "Sb 0.000 0.000 0.000; O 0.554 -1.697 0.945; O -1.808 -0.883 -0.042; O 1.831 0.820 0.289; O -0.557 0.907 1.717; O -0.652 1.554 -1.113; O 0.552 -0.746 -1.795; H 1.482 -1.613 1.217; H -2.413 -0.341 -0.574; H 2.373 0.681 -0.504; H 0.168 1.467 2.039; H -0.972 2.254 -0.522; H 0.856 -1.659 -1.675", "its_clusters_with_outer_waters": [{"hydrogen_bonds_given_to_the_outer_waters": 6, "hydrogen_bonds_taken_from_them": 9, "ωB97M-V_charge_on_them_e": -0.35, "B3LYP-D4_bonds_to_the_centre_Å": {"OH": [2.006, 2.013, 2.022, 2.024, 2.035, 2.04]}, "ωB97M-V_chemical_potential_less_that_with_no_outer_waters_kJ_per_mol": 4.0}, {"hydrogen_bonds_given_to_the_outer_waters": 6, "hydrogen_bonds_taken_from_them": 9, "ωB97M-V_charge_on_them_e": -0.33, "B3LYP-D4_bonds_to_the_centre_Å": {"OH": [2.011, 2.015, 2.018, 2.019, 2.023, 2.037]}, "ωB97M-V_chemical_potential_less_that_with_no_outer_waters_kJ_per_mol": 5.3}, {"hydrogen_bonds_given_to_the_outer_waters": 6, "hydrogen_bonds_taken_from_them": 8, "ωB97M-V_charge_on_them_e": -0.3, "B3LYP-D4_bonds_to_the_centre_Å": {"OH": [2.009, 2.017, 2.018, 2.019, 2.029, 2.043]}, "ωB97M-V_chemical_potential_less_that_with_no_outer_waters_kJ_per_mol": 5.3}], "the_first_cluster's_B3LYP-D4_atoms_Å": "Sb 0.000 0.000 0.000; O 0.927 -1.708 0.564; O -1.737 -1.012 0.109; O 1.781 0.994 0.030; O -0.275 0.539 1.913; O -0.931 1.651 -0.705; O 0.235 -0.443 -1.972; H 1.785 -1.492 0.987; H -2.011 -1.294 -0.786; H 2.046 1.240 -0.883; H 0.213 1.376 2.089; H -1.445 2.119 -0.004; H 0.770 -1.264 -2.064; O 3.407 -0.581 1.526; H 2.972 0.091 0.944; H 4.159 -0.910 1.012; O -4.584 2.115 -0.625; H -4.067 1.870 -1.439; H -5.426 2.481 -0.935; O 1.334 2.903 1.972; H 1.655 2.364 1.214; H 0.772 3.597 1.554; O 1.585 -2.925 -1.775; H 2.545 -2.868 -1.896; H 1.425 -2.622 -0.846; O -0.310 4.767 0.666; H -1.159 4.282 0.773; H -0.031 4.550 -0.248; O -2.701 1.236 2.964; H -1.823 0.917 2.639; H -3.339 0.730 2.409; O 0.346 3.665 -1.900; H -0.242 4.018 -2.584; H -0.147 2.896 -1.500; O -4.170 -0.123 1.033; H -3.297 -0.432 0.687; H -4.409 0.632 0.452; O -2.226 -1.277 -2.764; H -2.228 -2.021 -3.384; H -1.277 -1.016 -2.651; O -2.575 3.171 0.989; H -2.646 2.580 1.778; H -3.358 2.948 0.437; O 2.016 1.557 -2.799; H 1.504 2.379 -2.638; H 1.348 0.842 -2.702; O -2.870 1.447 -2.604; H -2.117 1.526 -1.965; H -2.863 0.493 -2.826"}, {"species": "[Sb(OH)₄]⁻", "spin": "singlet", "coordination_number": 4, "shape": "seesaw", "bonds_to_the_centre": [{"donor": "OH", "B3LYP-D4_lengths_Å": [2.046, 2.047, 2.145, 2.206], "ωB97M-V_bond_orders": [0.63, 0.63, 0.52, 0.46]}], "ωB97M-V_charges_e": {"Sb": 1.53, "OH, on average": -0.63}, "most_positive_proton": {"on": "O", "ωB97M-V_charge_e": 0.38, "B3LYP-D4_bond_length_Å": 0.971}, "ωB97M-V_levels_eV": {"highest filled": -8.727, "lowest empty": 1.057}, "ωB97M-V_dipole_D": 5.67, "ωB97M-V_SMD_solvation_energy_kJ_per_mol": -292.5, "CCSD_T1_diagnostic": 0.0166, "B3LYP-D4_zero_point_energy_kJ_per_mol": 130.6, "symmetry_number": 2, "searched": {"relaxations by the learned potential": 264, "constitutions ranked by DFT": 8, "forms that DFT began to relax": 7}, "other_forms": [{"form": "[SbO(OH)₂]⁻", "spin": "singlet", "shape": "trigonal pyramidal", "donors": {"OH": 2, "O": 1}, "free_energy_above_it_with_no_outer_waters_kJ_per_mol": {"ωB97M-V": 14.5, "PBE0-D3(BJ)": 12.0, "r²SCAN-D4": 15.4, "LC-ωPBE-D3(BJ)": 11.3}}], "B3LYP-D4_harmonic_wavenumbers_cm⁻¹": "83 130 138 196 202 223 248 315 338 349 386 482 519 710 732 842 856 3764 3766 3771 3786", "B3LYP-D4_atoms_Å": "Sb 0.000 0.000 0.000; O 0.151 -1.064 -1.927; O -0.381 0.297 2.090; O -1.822 -0.930 0.032; O 1.082 -1.608 0.657; H -1.954 -1.324 -0.846; H -0.661 -0.518 2.537; H 1.345 -2.111 -0.131; H 0.508 -0.443 -2.581", "its_clusters_with_outer_waters": [{"hydrogen_bonds_given_to_the_outer_waters": 3, "hydrogen_bonds_taken_from_them": 6, "ωB97M-V_charge_on_them_e": -0.43, "B3LYP-D4_bonds_to_the_centre_Å": {"OH": [2.039, 2.039, 2.157, 2.272]}, "ωB97M-V_chemical_potential_less_that_with_no_outer_waters_kJ_per_mol": -0.2}, {"hydrogen_bonds_given_to_the_outer_waters": 4, "hydrogen_bonds_taken_from_them": 6, "ωB97M-V_charge_on_them_e": -0.41, "B3LYP-D4_bonds_to_the_centre_Å": {"OH": [2.044, 2.045, 2.158, 2.257]}, "ωB97M-V_chemical_potential_less_that_with_no_outer_waters_kJ_per_mol": 1.3}, {"hydrogen_bonds_given_to_the_outer_waters": 4, "hydrogen_bonds_taken_from_them": 8, "ωB97M-V_charge_on_them_e": -0.54, "B3LYP-D4_bonds_to_the_centre_Å": {"OH": [2.044, 2.053, 2.189, 2.212]}, "ωB97M-V_chemical_potential_less_that_with_no_outer_waters_kJ_per_mol": -2.4}], "the_first_cluster's_B3LYP-D4_atoms_Å": "Sb 0.000 0.000 0.000; O -0.168 -1.118 -1.970; O 0.599 0.604 1.983; O -0.221 -1.844 0.840; O 2.012 -0.171 -0.287; H -0.562 -2.496 0.191; H 1.393 0.141 2.331; H 2.217 -0.611 -1.139; H -0.739 -0.586 -2.545; O 0.633 -3.977 4.448; H 0.400 -3.107 4.861; H -0.218 -4.408 4.274; O -0.181 3.717 -0.482; H -1.030 3.320 -0.235; H 0.423 3.512 0.282; O 2.323 -1.314 -2.905; H 1.351 -1.279 -2.687; H 2.530 -0.419 -3.256; O 2.878 -0.724 3.079; H 2.772 -0.742 4.042; H 2.559 -1.614 2.772; O -1.222 0.064 3.810; H -1.466 0.904 4.226; H -0.546 0.304 3.103; O 0.078 -1.545 5.573; H 0.908 -1.097 5.799; H -0.379 -0.933 4.936; O 3.432 2.118 -0.259; H 2.913 1.268 -0.303; H 3.232 2.572 -1.091; O 0.537 2.496 -2.829; H 0.242 3.131 -3.498; H 0.322 2.924 -1.961; O -1.036 -3.518 -1.350; H -0.770 -2.620 -1.715; H -1.999 -3.555 -1.440; O 1.837 -3.038 2.124; H 1.409 -3.437 2.917; H 1.091 -2.609 1.628; O 1.526 3.093 1.540; H 2.292 2.866 0.966; H 1.161 2.196 1.783; O 2.853 1.326 -3.706; H 3.616 1.637 -3.196; H 2.074 1.797 -3.319"}], "run_times": ["a search by a learned potential (OrbMol-v2, with a cheap continuum), with single points by B3LYP-D4 in C-PCM water in PySCF, 3 runs (3 to 13 atoms): 18 to 80 s each on 8 vCPUs (AMD EPYC).", "relaxation of the likeliest forms by B3LYP-D4 in C-PCM water, in PySCF (13 atoms): 206 s on 8 vCPUs (AMD EPYC).", "a search by a learned potential (OrbMol-v2, with a cheap continuum), with single points and forces by B3LYP-D4 in C-PCM water in PySCF, 2 runs (12 to 13 atoms): 68 to 98 s each on 8 vCPUs (AMD EPYC, Intel Xeon).", "relaxation of the likeliest forms by B3LYP-D4 in C-PCM water, in PySCF, 3 runs (3 to 12 atoms): 17 to 128 s each on 4 vCPUs (AMD EPYC).", "vibrations by B3LYP-D4 in C-PCM water, in PySCF, 4 runs (2 to 9 atoms): 5 to 127 s each on 4 vCPUs (AMD EPYC).", "def2-TZVPD single points in PySCF, in four functionals in SMD water, and in ωB97M-V also in C-PCM and a vacuum, 10 runs (2 to 13 atoms): 5 to 184 s each on 4 vCPUs (AMD EPYC).", "vibrations by B3LYP-D4 in C-PCM water, in PySCF (13 atoms): 135 s on 16 vCPUs (Intel Xeon).", "a search of outer waters by a learned potential (OrbMol-v2, with a cheap continuum), 6 runs (45 to 49 atoms): 600 to 849 s each on 32 vCPUs (AMD EPYC).", "relaxation with outer waters by B3LYP-D4 in C-PCM water, in PySCF, 6 runs (45 to 49 atoms): 474 to 808 s each on 16 vCPUs (AMD EPYC, Intel Xeon).", "vibrations with outer waters by B3LYP-D4 in C-PCM water, in PySCF, 9 runs (45 to 49 atoms): 1,158 to 2,134 s each on 32 vCPUs (AMD EPYC).", "def2-TZVPD single points in PySCF, in three functionals in SMD water, 6 runs (45 to 49 atoms): 596 to 889 s each on 16 vCPUs (AMD EPYC, Intel Xeon).", "a search for forms with more bound waters by a learned potential (OrbMol-v2, with a cheap continuum), with single points by B3LYP-D4 in C-PCM water in PySCF (12 atoms): 28 s on 8 vCPUs (AMD EPYC).", "relaxation by B3LYP-D4 in C-PCM water, in PySCF (2 atoms): 17 s on 4 vCPUs (AMD EPYC)."]}